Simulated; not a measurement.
{"formula": "LaScRh2Ga2", "space_group": "P-3m1", "property": "surface energy and work function", "of": {"face": "(0 0 0 1)", "terminations": ["La, with Ga at 2.03 Å beneath it as cut", "Ga, with Rh at 0.55 Å beneath it as cut"]}, "method": {"name": "r²SCAN on a slab", "program": "dft", "known_error": "In our r²SCAN tests, work functions were 0.2 eV too low on average and up to 0.7 (37 faces of 16 crystals), and five elements' mean surface energies within 21% of measurement; compounds' are untested."}, "notes": ["The surface stress is rough: in our test on one face of a metal, it went from 0.8 to 1.9 N/m with the mesh and the thickness.", "The cut breaks 18.2 La–Ga (3.23 Å), 18.2 La–Rh (3.60 Å) and 6.1 La–Sc (3.59 Å) bonds per nm², for the two new faces together.", "The slab's two sides differ, so its energy and stress are their means, and any pair of numbers is in the order of the terminations.", "The slab is bare and stoichiometric. A learned potential (PET-OMat) chose its cut and starting positions, from which r²SCAN relaxed it, with its middle held. A reconstruction may have been missed, and no other thickness was tried."], "structure": {"cell": {"a": 4.358, "c": 7.19}, "sites": [["La", "1a", 0, 0, 0], ["Sc", "1b", 0, 0, 0.5], ["Rh", "2d", "1/3", "2/3", 0.3588], ["Ga", "2d", "1/3", "2/3", 0.718]], "relaxed_in": "r²SCAN", "starting_structure": "a calculated one from the Alexandria database", "slab": {"atoms": 12, "thickness_A": 14.4, "surface_cell": {"a": 4.36, "b": 4.36, "gamma": 120.0}}}, "values": {"mean_surface_energy_J_per_m2": 1.32, "work_function_eV": [3.01, 4.82], "mean_tensile_surface_stress_averaged_over_directions_N_per_m": 0.2, "outer_atoms_move_out_from_slab_middle_A": [{"La": -0.26}, {"Ga": -0.02}]}, "ground_state": {"method": "r²SCAN", "program": "dft", "energy_above_hull_meV_per_atom": 33, "magnetic_order": "none"}, "notes_on_the_results": {"notes": ["Another cut of this face gives 1.32 J/m²."]}, "run_times": {"this_property": ["The learned potential PET-OMat, first guess at the structure, which DFT may not use (6 atoms): 7 s on 4 vCPUs (AMD EPYC).", "The learned potential PET-OMat, screening and relaxations of candidate slabs, 3 runs (at most 112 atoms): from 31 s (1 face) to 3.2 min (13 faces) on 16 vCPUs (AMD EPYC), summing to 4.2 min.", "r²SCAN relaxation in a fixed cell, 6 runs (cell with vacuum): from 11 s (12 atoms, 81 k-points, 5 steps) to 1.8 min (24 atoms, 54 k-points, 5 steps) on 16 vCPUs, summing to 5.8 min.", "r²SCAN single point, 8 runs: from 20 s (12 atoms, 1,040 k-points) to 1.9 min (48 atoms, 56 k-points, cell with vacuum) on 16 vCPUs, summing to 8.1 min.", "r²SCAN single point, 4 runs: from 17 s (6 atoms, 1,690 k-points) to 72 s (6 atoms, 1,950 k-points) on 4 vCPUs (AMD EPYC), summing to 2.7 min.", "Together these used 5.0 vCPU-hours.", "These runs were for 6 cuts of its faces together."]}}